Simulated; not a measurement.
{"formula": "AgBiTe2", "space_group": "R-3m", "property": "electric field gradients and quadrupole couplings", "method": {"name": "r²SCAN+rVV10", "program": "dft", "known_error": "In our tests on 74 crystals, 83 quadrupole couplings of various elements lay typically 10% from the measured ones, and within 25% four times in five, though small ones can be far off."}, "notes": ["The gradients are for atoms at rest. Vzz is the tensor's principal value of largest size. A coupling is the size of eQVzz/h, for the isotope's tabulated quadrupole moment Q (Stone, IAEA, INDC(NDS)-0833, 2021, and for Bi arXiv:2503.19488). The gradients are calculated with harder PAW data than usual, which can change the gradients at elements other than Bi by about a tenth.", "Spin–orbit coupling is left out, which can move the gradients at and beside Bi and Te. In our tests it moved some heavy elements' by next to nothing, and Bi's in Bi₂Se₃ by over half.", "The remaining notes are on the crystal's structure and ground state.", "r²SCAN+rVV10 puts Cu's and Ag's filled d levels too high, so such a compound's gap is typically 0.6 to 1.1 eV too narrow, and can close."], "caution": "Some of these results are doubtful; see the notes after them.", "values": {"sites": {"Ag": {"Vzz_1e21_V_per_m2": 0.64, "asymmetry": 0.0}, "Bi": {"Vzz_1e21_V_per_m2": 0.15, "asymmetry": 0.0, "Vzz_axis": "along c", "isotope": "209Bi", "quadrupole_coupling_size_MHz": 1.54, "highest_NQR_line_MHz": 0.256}, "Te": {"Vzz_1e21_V_per_m2": 1.57, "asymmetry": 0.0}}}, "structure": {"cell": {"a": 4.382, "c": 20.951}, "sites": [["Ag", "3a", 0, 0, 0], ["Bi", "3b", 0, 0, 0.5], ["Te", "6c", 0, 0, 0.2559]], "relaxed_in": "r²SCAN+rVV10", "starting_structure": "a calculated one from the Materials Project"}, "ground_state": {"method": "r²SCAN+rVV10", "program": "dft", "energy_above_hull_meV_per_atom": 13, "magnetic_order": "none"}, "notes_on_the_results": {"notes": ["At Bi, a coarser mesh of k-points changes the gradient by 17%.", "By Löwdin's projections, Bi's p orbital along the axis of Vzz holds 0.86 electrons, and the two across it 0.87 each on average. These counts move charge from anions to cations, so they compare only between sites with like neighbours, and to about 0.03 electron. So small an imbalance says little about the gradient.", "At Ag and Te, a coarser mesh of k-points may change the gradient by up to a quarter, or by 0.04 × 10²¹ V/m² where it is small.", "The remaining notes are on the crystal's structure and ground state.", "Learned potentials relaxed some other structures of this formula and put them higher, and DFT didn't calculate them, so one may still be lower."]}, "run_times": {"this_property": ["r²SCAN+rVV10 single point with electric field gradients, 2 runs (4 atoms, 800 eV cutoff): 14 s (4,000 k-points) and 58 s (8,788 k-points) on 16 vCPUs (AMD EPYC).", "r²SCAN+rVV10 single point (4 atoms, 2,048 k-points): 14 s on 4 vCPUs (AMD EPYC).", "Together these used 20 vCPU-minutes."]}}